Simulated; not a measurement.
{"formula": "K3Cr2P3S12", "space_group": "P2_1/c", "property": "the band gap in LAK, TASK, mTASK or HLE17, semilocal stand-ins for a hybrid", "method": {"name": "a meta-GGA made for gaps, starting from the crystal as relaxed in r²SCAN+rVV10", "program": "VASP 6.6.1", "settings": {"functional": "LAK"}, "run_in": "LAK", "in_general": "Each meta-GGA is self-consistent on the ground state's structure and magnetic order, without spin–orbit coupling. Against measured gaps, our mean signed errors for s–p semiconductors and for insulators over 4.5 eV were: TASK +0.1 and −0.5 eV, mTASK +0.4 and +0.5, LAK −0.2 and −2.4, HLE17 −0.3 and −1.7, and r²SCAN −0.6 and −2.5. All were low for oxides with empty d shells, and TASK averaged −0.7 in oxides and fluorides. VASP gives the levels, and our own scripts find the band edges. Any check in GPAW calls Libxc through a wrapper of our own for LAK and HLE17, and makes some of its PAW files afresh."}, "values": {"band_gap_in_LAK_in_eV": 2.42, "excess_of_the_least_direct_gap_over_the_band_gap_in_LAK_in_eV": 0.02}, "structure": {"cell": {"a": 9.711, "b": 11.987, "c": 19.288, "beta": 113.69}, "sites": [["K", "4e", 0.1938, 0.1324, 0.1998], ["K", "4e", 0.2786, 0.0723, 0.5455], ["K", "4e", 0.2996, 0.0742, 0.8813], ["Cr", "4e", 0.2394, 0.7249, 0.7911], ["Cr", "4e", 0.2261, 0.7169, 0.6028], ["P", "4e", 0.0268, 0.1801, 0.3522], ["P", "4e", 0.2471, 0.7444, 0.4491], ["P", "4e", 0.4867, 0.6216, 0.7468], ["S", "4e", 0.0621, 0.6553, 0.6667], ["S", "4e", 0.0571, 0.6262, 0.0719], ["S", "4e", 0.0845, 0.6117, 0.2527], ["S", "4e", 0.1156, 0.6492, 0.8669], ["S", "4e", 0.1202, 0.6299, 0.477], ["S", "4e", 0.2476, 0.1714, 0.3877], ["S", "4e", 0.2915, 0.1142, 0.7114], ["S", "4e", 0.3918, 0.6797, 0.4061], ["S", "4e", 0.3827, 0.553, 0.6405], ["S", "4e", 0.3741, 0.684, 0.0507], ["S", "4e", 0.3973, 0.7147, 0.2272], ["S", "4e", 0.3935, 0.5593, 0.8171]], "relaxed_in": "r²SCAN+rVV10", "starting_structure": "a measured one from the Crystallography Open Database"}, "notes_on_the_results": {"notes": ["Band gap in LAK, by VASP, on the structure and in the magnetic order that r²SCAN+rVV10 gave: 2.42 eV, indirect, from the zone-boundary point k = (0.5, 0, 0) to the zone-boundary point k = (0, 0.5, 0). The least direct gap is 2.44 eV, at the zone-boundary point k = (0, 0.5, 0). Here k is in the reciprocal axes of the conventional cell.", "Band gap in r²SCAN+rVV10 itself, by our DFT code in the ground state: 2.15 eV, indirect, from the zone-boundary point k = (0.5, 0, 0) to the zone-boundary point k = (0, 0.5, 0).", "Moments within atomic spheres in LAK: Cr 2.72 μB (r²SCAN+rVV10 has 2.72)."]}, "run_times": {"this_calculation": ["VASP, LAK ground state and band-edge search, including its r²SCAN start (80 atoms, 6 k-points, spin-polarised): 14 h on 60 vCPUs (Intel Xeon)."]}}